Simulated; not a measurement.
{"formula": "PtAl", "space_group": "P2_13", "property": "relaxed structure and ground state", "method": {"name": "r²SCAN0", "program": "dft", "in_general": "The crystal is relaxed with density functional theory in a plane-wave PAW code, using r²SCAN0, a hybrid of r²SCAN with a quarter of exact exchange, with spin. DFT starts from a learned potential's guess (PET-MAD or PET-OMat) where that lies near the starting structure, and from the starting structure too where the guess goes far. A few collinear magnetic orders are tried wherever a moment survives, and the relaxation keeps the starting symmetry unless such an order lowers it. All this is at 0 K, for perfectly ordered crystals, without zero-point energy, spin–orbit coupling, a Hubbard U or long-range dispersion forces. Here r²SCAN relaxes each crystal first and searches its magnetic orders. r²SCAN0 then relaxes it again on a coarser k-mesh, and its energy is corrected to the usual mesh by the change that r²SCAN shows between the two. In HSE06, where we tested it, that leaves an error of about 2 meV per atom in an insulator, and up to 20 in a metal. Where both functionals give a crystal no moments and a gap of over 0.15 eV, and r²SCAN shows that the coarser mesh displaces its structure, that is corrected in the same way."}, "notes": ["r²SCAN0 began from r²SCAN's result, and ran on a coarser k-mesh. Its energy is corrected to the usual mesh by the change that r²SCAN shows between the two, which in a metal leaves it uncertain by 5 to 20 meV per atom."], "caution": "Some of these results are doubtful; see the notes after them.", "structure": {"cell": {"a": 4.85}, "sites": [["Pt", "4a", 0.097, 0.097, 0.097], ["Al", "4a", 0.4059, 0.4059, 0.4059]], "relaxed_in": "r²SCAN0", "starting_structure": "a calculated one from the Materials Project", "before_relaxation": {"space_group": "P2_13", "cell": {"a": 4.879}, "sites": [["Pt", "4a", 0.0949, 0.0949, 0.0949], ["Al", "4a", 0.406, 0.406, 0.406]]}}, "values": {"volume_Å3_per_atom": 14.26, "density_g_per_cm3": 12.93, "band_gap_eV": 0.0, "magnetic_order": "none"}, "notes_on_the_results": {"notes": ["Relaxed PtAl: space group P2_13, 8 atoms in the primitive cell, 14.26 Å³ per atom, 12.93 g/cm³", "Neighbours: Pt has 7 Al (3 at 2.58, 1 at 2.60 and 3 at 2.61 Å) and 6 Pt at 2.99 Å. Al has 7 Pt (3 at 2.58, 1 at 2.60 and 3 at 2.61 Å) and 6 Al at 3.00 Å.", "Formation energy: −1.362 eV per atom, from fcc Pt (space group Fm-3m; taken without spin, since in our test a weakly magnetic state that lay 0.09 eV per atom lower on a coarse k-mesh couldn't be kept through a relaxation) and fcc Al (space group Fm-3m).", "Magnetism: no moments. No lower state with moments came from a search in r²SCAN, or from a start with high spins in r²SCAN0.", "r²SCAN had relaxed the crystal to 14.52 Å³ per atom.", "Band gap (r²SCAN0): none, so it is a metal."], "on_the_method": {"caveats": ["Formation energy: −1.362 eV per atom, from fcc Pt (space group Fm-3m; taken without spin, since in our test a weakly magnetic state that lay 0.09 eV per atom lower on a coarse k-mesh couldn't be kept through a relaxation) and fcc Al (space group Fm-3m)."]}}, "run_times": {"this_calculation": ["r²SCAN single point, 7 runs (8 atoms): from 3 s (5×5×5 k-mesh) to 8 s (686 k-points) on 4 vCPUs (AMD EPYC), summing to 43 s.", "r²SCAN relaxation (8 atoms, 432 k-points, 4 steps): 11 s on 4 vCPUs (AMD EPYC).", "r²SCAN0 single point, 3 runs (8 atoms, 5×5×5 k-mesh): from 36 s (spin-polarised) to 54 s on 16 vCPUs (AMD EPYC), summing to 2.2 min.", "r²SCAN0 relaxation (8 atoms, 5×5×5 k-mesh, 5 steps): 2.4 min on 16 vCPUs (AMD EPYC).", "Together these used 76 vCPU-minutes."]}}